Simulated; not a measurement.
{"step": "CH2CH* → CH2C* + H*", "face": "HfSi(210)", "about": "Part of a network of reactions for the thermal atomic layer deposition of HfSi on itself. The slab was cut from the crystal at rev-vdW-DF2's lattice (a = 6.878, b = 3.778, c = 5.234 Å), and is 6.0 Å thick, with its lowest 42% of atoms held and Si outermost. In rev-vdW-DF2 it had the lowest surface energy of 39 endings of 9 low-index faces that aren't polar, each in its smallest cell, at chemical potentials midway between those of the film's equilibria with its two neighbouring solids. In rev-vdW-DF2's tests of this slab with Cl, CO and an adatom, a finer k-mesh than the energies' moved an energy of adsorption by up to 0.004 eV (0.2%), a wider cell (where the site was the same) by 0.009 eV (0.5%), and more held layers by 0.07 eV (4.1%), where the percentages are of those energies' mean size.", "method": "Plane-wave PAW DFT in our DFT code. rev-vdW-DF2 made the structures and vibrations, from starts that learned potentials proposed, and r²SCAN+rVV10, optB88-vdW and RPBE are single points on those structures. optB88-vdW is close kin to rev-vdW-DF2, so their agreement shows little, and RPBE has no dispersion, so it binds large fragments too weakly. A star marks what is adsorbed. Each fragment is alone in its cell on a clean face, where a film that grows is crowded and rough. Energies are electronic, with no zero-point energy unless they say so. The slab is Hf24Si24, with its lowest 20 atoms held, in a cell of 1.07 nm² by 22.5 Å, with a dipole correction. Its k-mesh is 2×2 shifted for structures and 3×3 for energies, which are extrapolated from a Gaussian smearing of 0.2 eV. Each energy had a search for lower electronic states. rev-vdW-DF2's also tested for a magnet, and the other methods have spin only where it found one. Wavenumbers are with the slab held still, so by the reduced mass the stretch of a bond to one of its atoms is too low, by up to about half where that atom is much the lighter. Reactants and products are each at their lowest found, and apart, from runs that aren't among those timed here. Atoms count as bonded within 1.22 times the sum of their covalent radii plus 0.1 Å, and hollows of different stacking aren't told apart.", "search": "The learned potential PET-MAD began 18 scans and 40 guesses with the bonds half made, and refined the lowest, which it also tried at 24 other places. Another learned potential climbed from 32 copies of the lowest tops. DFT tried 3 of the lowest paths, and a lower one may exist. Moves between sites and conformers are taken to be faster than the step. One calculator jumped between all these structures, which is the likely cause of any warning on its trajectory's energy.", "known_errors": ["Against 15 barriers of small molecules on Ru, Rh, Ir and NiAl, derived from measurements (three are those of functionals that match molecular beams, one of them RPBE), the mean absolute error was 0.41 eV (46% of the mean size) in rev-vdW-DF2, 0.50 (55%) in r²SCAN+rVV10, 0.35 (39%) in optB88-vdW and 0.16 (18%) in RPBE. On average rev-vdW-DF2 put the 7 from the gas 0.56 eV (77%) too low, the 5 splittings on the surface 0.29 eV (31%) too low and the 3 recombinations 0.28 eV (22%) too high. In rev-vdW-DF2, 29 differences between them of over 0.2 eV (0.87 on average) were 58% off, and 86% had the right sign. So rev-vdW-DF2 missed our pass mark (0.2 eV and 25%, with differences under 50% off and 85% right in sign). RPBE met it. Trends between faces are barely tested. No measured case had a halogen, a precursor or a large ligand, or was on Mo or a silicide.", "A random 162 steps were searched again on PET-MAD alone, about three times as hard and from another seed. In rev-vdW-DF2 its top was over 0.1 eV lower (about 14% of a typical barrier) in 24, and that much higher in 11. Only 10 of the lower ones were converged saddles that lead to the products, and those were at most 0.5 eV lower.", "As a test of the program alone, VASP made r²SCAN+rVV10 single points on the same structures for 1099 steps of smaller fragments without spin. Its barriers differed from our DFT code's by a mean 0.004 eV (0.6% of their mean size), and by at most 0.03."], "outcome": "The top is a saddle that was converged on DFT's forces, with a negative curvature along its mode. DFT relaxations from its two sides gave the structures before and after it. Those could stop at 0.05 eV/Å, so either may be a shelf and no true minimum.", "top_above_the_reactants_eV": {"rev-vdW-DF2": 0.84, "r²SCAN+rVV10": 0.93, "optB88-vdW": 0.86, "RPBE": 0.89, "range": "0.09 eV, 10% of their mean size (0.09 eV without RPBE)"}, "reaction_energy_eV": {"rev-vdW-DF2": 0.22, "r²SCAN+rVV10": 0.26, "optB88-vdW": 0.21, "RPBE": 0.28, "range": "0.07 eV, 29% of their mean size (0.05 eV without RPBE)", "signs": "agree"}, "rates": {"about": "By transition-state theory, at kT/h over the highest in free energy of the top and the two sides, with no tunnelling, diffusion or count of equivalent paths. Where two fragments meet, a constant is per site, and is to be multiplied by both coverages. The adsorbate's atoms vibrate harmonically on a rigid slab, with imaginary modes and those under 50 cm⁻¹ raised to that, which understates the entropy of what is loosely bound.", "°C": [200, 300, 400], "forward": {"rev-vdW-DF2_zero_point_change_to_the_top_eV": -0.13, "rev-vdW-DF2_prefactor_over_the_top_at_300_°C_per_s": "1.0e+13", "log10_rate_constant_per_s": {"rev-vdW-DF2": [5.3, 6.7, 7.7], "r²SCAN+rVV10": [4.4, 6.0, 7.1], "optB88-vdW": [5.2, 6.6, 7.6], "RPBE": [4.8, 6.3, 7.4], "range": [0.9, 0.7, 0.6], "range_without_RPBE": [0.9, 0.7, 0.6]}}, "backward": {"rev-vdW-DF2_zero_point_change_to_the_top_eV": -0.04, "rev-vdW-DF2_prefactor_over_the_top_at_300_°C_per_s": "7.8e+12", "log10_rate_constant_per_s": {"rev-vdW-DF2": [6.6, 7.7, 8.5], "r²SCAN+rVV10": [6.1, 7.3, 8.2], "optB88-vdW": [6.3, 7.5, 8.4], "RPBE": [6.7, 7.8, 8.6], "range": [0.6, 0.5, 0.4], "range_without_RPBE": [0.5, 0.4, 0.3]}}}, "in_rev-vdW-DF2": {"apart": {"CH2CH*": "C to 2 Hf and 1 Si; H to 1 Hf; C to 1 Hf", "CH2C*": "C to 2 Hf and 1 Si; C to 1 Hf", "H*": "H to 2 Hf"}, "along_the_path": {"before": {"eV_against_the_top_on_the_structures_mesh": -0.84, "parting_C1–H2_Å": 1.14, "bonded": "C to 2 Hf and 1 Si; H to 1 Hf; C to 1 Hf"}, "top": {"eV_against_the_top_on_the_structures_mesh": 0.0, "parting_C1–H2_Å": 1.73, "bonded": "C to 2 Hf and 1 Si; H to 1 Hf; C to 1 Hf"}, "after": {"eV_against_the_top_on_the_structures_mesh": -0.55, "parting_C1–H2_Å": 2.59, "bonded": "C to 2 Hf and 1 Si; H to 2 Hf; C to 1 Hf"}}, "at_the_top": {"bonds_to_the_slab_Å": {"C1–Si(s)": [1.89], "C1–Hf(s)": [2.26, 2.41], "H2–Hf(s)": [1.94], "C3–Hf(s)": [2.51]}, "own_bonds_Å": {"C1–C3": 1.4, "C3–H4": 1.1, "C3–H5": 1.1}, "bader_charge_e": -1.61, "bader_charges_e": {"C1": -1.18, "H2": -0.25, "C3": -0.22, "H4": 0.02, "H5": 0.03}, "work_function_eV": {"clean": 4.4, "with_it": 4.37}, "d_band_centre_of_the_bonded_atoms_when_clean_eV": 1.42, "largest_move_of_a_slab_atom_Å": 0.22, "wavenumbers_cm-1": "971i 194 219 332 423 489 559 616 807 1021 1283 1439 1452 2966 3040", "structure_Å": "C1 0.00 0.00 0.88; H2 1.66 -0.51 0.83; C3 -0.95 -0.17 1.89; H4 -1.26 0.66 2.54; H5 -1.17 -1.17 2.27; Hf(s) 0.90 -1.19 -0.82; Hf(s) -2.08 0.15 -0.33; Si(s) 0.23 1.68 0.04"}}, "run_times": ["a search for a fragment's poses with the learned potential PET-MAD (53 atoms): 84 s on 16 vCPUs (AMD EPYC).", "a search for a step's saddles with the learned potential PET-MAD (53 atoms): 211 s on 16 vCPUs (AMD EPYC).", "rev-vdW-DF2 search for a saddle and its ends in our DFT code, with the learned potential PET-MAD choosing the steps (53 atoms): 423 s on 16 vCPUs (AMD EPYC).", "rev-vdW-DF2 relaxation of a slab in our DFT code (48 atoms): 69 s on 16 vCPUs (Intel Xeon).", "rev-vdW-DF2 single point on a slab in our DFT code, with a search for lower electronic states, 3 runs (48 to 53 atoms): 25 to 248 s each on 16 vCPUs (AMD EPYC, Intel Xeon).", "r²SCAN+rVV10 single point on a slab in our DFT code, with a search for lower electronic states, 2 runs (48 to 53 atoms): 90 to 162 s each on 16 vCPUs (AMD EPYC, Intel Xeon).", "optB88-vdW single point on a slab in our DFT code, with a search for lower electronic states, 2 runs (48 to 53 atoms): 48 to 50 s each on 16 vCPUs (AMD EPYC).", "RPBE single point on a slab in our DFT code, with a search for lower electronic states, 2 runs (48 to 53 atoms): 24 to 42 s each on 16 vCPUs (AMD EPYC).", "searches for saddles and their ends with a learned potential, and not DFT (53 atoms): 28 s on one shared H100.", "rev-vdW-DF2 force constants of an adsorbate by finite differences in our DFT code (53 atoms): 710 s on 16 vCPUs (Intel Xeon)."]}